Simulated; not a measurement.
{"formula": "RaAuAmSe3", "space_group": "Cmcm", "property": "Mössbauer parameters", "of": {"nucleus": "197Au"}, "method": {"name": "r²SCAN+rVV10", "program": "dft", "known_error": "Those of linear gold(I) were 11 to 38% too small, and those of square-planar gold(III) up to 1.9 mm/s off, most of all where the measured one is near zero. These runs use the DFT code's usual PAW data, as the ground state did."}, "notes": ["The hyperfine field rests on the calculated magnetic order, leaves out its orbital and dipolar parts, which can be as large, and isn't given as a value. It has hardly been tested at this nucleus, and may be several times off.", "Spin–orbit coupling is left out, which can move the gradients at and beside Au and Am. In our tests it moved some heavy elements' by next to nothing, and Bi's in Bi₂Se₃ by over half.", "The gradients are those of the magnetic state, whose order, uneven filling of the orbitals or slight distortion can give a site a gradient or an asymmetry that the structure's symmetry forbids.", "The remaining notes are on the crystal's structure and ground state.", "Nearly all the compounds of Am and Ra from which the hull is built are copies of like elements' compounds, so a missing competing phase is likelier than usual.", "A partly filled 5f shell has several states in r²SCAN, and a calculation can end in one that is up to 0.1 eV per atom above the lowest, with another gap and another ranking of the magnetic orders. In our tests against measurement, r²SCAN bound trivalent americium too weakly, by about 0.8 eV for each Am atom, and tetravalent by 0.4. So it can make americium divalent where it really isn't.", "The ground state's moments on americium are the spins alone, without the orbital moments that spin–orbit coupling brings. In trivalent americium, the usual kind, the orbital moment cancels the spin, so americium may really have no moment.", "r²SCAN puts the filled 5f levels of americium too high and the empty ones too low, which can close a gap, and then makes its magnetic order unreliable.", "r²SCAN+rVV10 can give a metal moments that are too large, or that the real one lacks, and can choose the wrong order."], "structure": {"cell": {"a": 4.288, "b": 14.525, "c": 10.761}, "sites": [["Ra", "4c", 0, 0.251, 0.25], ["Au", "4c", 0, 0.5372, 0.25], ["Am", "4a", 0, 0, 0], ["Se", "4c", 0, 0.9264, 0.25], ["Se", "8f", 0, 0.3621, 0.5508]], "relaxed_in": "r²SCAN+rVV10", "starting_structure": "a guess, made by putting other elements into another crystal's structure, with its cell estimated from like compounds, by learned potentials and a fit to DFT's volumes"}, "values": {"sites": {"Au": {"isomer_shift_mm_per_s": null, "quadrupole_splitting_mm_per_s": -0.96, "Vzz_1e21_V_per_m2": -8.51, "asymmetry": 0.62, "Vzz_axis": "along c", "contact_hyperfine_field_T": null}}}, "ground_state": {"method": "r²SCAN+rVV10", "program": "dft", "energy_above_hull_meV_per_atom": 0, "magnetic_order": "ferromagnetic"}, "notes_on_the_results": {"notes": ["The parameters are for atoms at rest. Velocities are for the γ ray of 77.3 keV. The splitting has the sign of eQVzz, for the ground level's tabulated quadrupole moment Q of +547 mb (Stone, IAEA, INDC(NDS)-0833, 2021).", "At Au the isomer shift comes out as −1.01 mm/s.", "At Au the calculation gives a contact hyperfine field of +4.4 T, counted as positive along the crystal's net spin moment.", "By Löwdin's projections in the DFT code, Au's d orbitals hold 9.69 electrons, and dxy + dx²−y² − (dxz + dyz)/2 − dz² is +0.04, with z along the axis of Vzz. These counts move charge from anions to cations, so they compare only between sites with like neighbours, and to about 0.03 electron. A positive imbalance makes Vzz more positive, but uneven p orbitals, which aren't counted, often outweigh it.", "The isomer shift is against a source in Pt, from the density at the nucleus by a straight line that is fitted to the measured shifts of 12 sites. It misses those by nearly a fifth of their range, so the shift isn't given as a value."]}, "run_times": {"this_property": ["r²SCAN+rVV10 single point with electric field gradients (12 atoms, 600 k-points, spin-polarised): 2.8 min on 16 vCPUs (Intel Xeon).", "r²SCAN+rVV10 single point with electric field gradients on a coarser k-mesh as a check (12 atoms, 288 k-points, spin-polarised): 1.7 min on 16 vCPUs (Intel Xeon).", "r²SCAN+rVV10 single point (12 atoms, 288 k-points, spin-polarised): 2.6 min on 16 vCPUs (Intel Xeon).", "Together these used 1.9 vCPU-hours."]}}